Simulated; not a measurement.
{"formula": "HfRu2IrB", "space_group": "P4/mmm", "property": "electric field gradients and quadrupole couplings", "method": {"name": "r²SCAN", "program": "dft", "known_error": "These runs use's own PAW data, which differ from the ground state's."}, "notes": ["The gradients are for atoms at rest. Vzz is the tensor's principal value of largest size. A coupling is the size of eQVzz/h, for the isotope's tabulated quadrupole moment Q (Stone, IAEA, INDC(NDS)-0833, 2021).", "Spin–orbit coupling is left out, which can move the gradients at and beside Hf and Ir. In our tests it moved some heavy elements' by next to nothing, and Bi's in Bi₂Se₃ by over half."], "caution": "Some of these results are doubtful; see the notes after them.", "values": {"sites": {"Hf": {"Vzz_1e21_V_per_m2": 0.55, "asymmetry": 0.0, "isotope": "177Hf", "quadrupole_coupling_size_MHz": 45.0, "highest_NQR_line_MHz": 9.64}, "Ru": {"Vzz_1e21_V_per_m2": 4.72, "asymmetry": 0.98, "isotope": "101Ru", "quadrupole_coupling_size_MHz": 52.5, "highest_NQR_line_MHz": 13.9}, "Ir": {"Vzz_1e21_V_per_m2": -16.3, "asymmetry": 0.0, "Vzz_axis": "along c (towards a neighbouring B)", "isotope": "191Ir", "quadrupole_coupling_size_MHz": 321, "highest_NQR_line_MHz": 160}, "B": {"Vzz_1e21_V_per_m2": -0.12, "asymmetry": 0.0, "isotope": "11B", "quadrupole_coupling_size_MHz": 0.119, "highest_NQR_line_MHz": 0.06}}}, "structure": {"cell": {"a": 4.11, "c": 4.07}, "sites": [["Hf", "1a", 0, 0, 0], ["Ru", "2e", 0, 0.5, 0.5], ["Ir", "1c", 0.5, 0.5, 0], ["B", "1d", 0.5, 0.5, 0.5]], "relaxed_in": "r²SCAN", "starting_structure": "a calculated one from the Alexandria database"}, "ground_state": {"method": "r²SCAN", "program": "dft", "energy_above_hull_meV_per_atom": 4, "magnetic_order": "none"}, "notes_on_the_results": {"notes": ["By Löwdin's projections in the DFT code, Ir's d orbitals hold 7.86 electrons, and dxy + dx²−y² − (dxz + dyz)/2 − dz² is +0.33, with z along the axis of Vzz. These counts move charge from anions to cations, so they compare only between sites with like neighbours, and to about 0.03 electron. A positive imbalance makes Vzz more positive, but uneven p orbitals, which aren't counted, often outweigh it.", "The gradient at Ir is less sure than the known error says.", "At Hf, Ru and B, a coarser mesh of k-points may change the gradient by up to a quarter, or by 0.04 × 10²¹ V/m² where it is small.", "Where the asymmetry is near 1, Vzz's sign and axis say little."]}, "run_times": {"this_property": ["r²SCAN single point with electric field gradients (5 atoms, 5,488 k-points): 62 s on 4 vCPUs (Intel Xeon).", "r²SCAN single point with electric field gradients on a coarser k-mesh as a check (5 atoms, 2,662 k-points): 16 s on 4 vCPUs (Intel Xeon).", "r²SCAN single point (5 atoms, 1,296 k-points): 13 s on 4 vCPUs (AMD EPYC).", "Together these used 6.1 vCPU-minutes."]}}